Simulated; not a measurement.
{"series": "on α-cristobalite SiO₂(101) with 4.9 single silanols per nm²: first AlMe₃ monomer binds at O–H and loses Me as CH₄; and in this step the radical R takes a hydrogen from the grafted group's Me", "what_changes": "the radical R", "about": "These values are gathered from the members' own records, and the series may have further members that aren't given here. A pair of members is compared in the methods that have both. The methods disagree on it if two put it in opposite orders, each by more than any stated margin, and it's otherwise too close to tell if one is within that margin. Signs are counted likewise. A percentage is null where the mean size is within the margin. Agreement between methods doesn't show that they're right.", "quantities": [{"quantity": "the largest rise on the whole way from the reactants to the products, any desorption included, in eV", "methods_and_checks": ["Plane-wave PAW DFT on slabs in VASP 6.6.1, with no zero-point terms. A learned potential proposed the structures, r²SCAN+rVV10 converged them, and any other method is a single point on those. This sort of step hasn't been checked against measurements. Where 17 of our saddles' energies from the gas were set against experiments, mostly for small molecules on silicon and metals, r²SCAN+rVV10 was off by 0.38 eV on average (70% of their mean size), and too low in 16. On the same structures the error was 0.30 eV (55%) in rev-vdW-DF2, 0.28 eV (51%) in RPBE. These checks, and any counts of repeated searches, are from calculations in our DFT code, another code. On our DFT code's structures for 81 cases, VASP's barriers and energies differed from that code's by a mean 0.016 eV in r²SCAN+rVV10 (1.4% of their mean size), by 0.009 eV or less in HSE06-D3(BJ) and RPBE (under 1%), and by 0.031 eV in rev-vdW-DF2 (3%). In the 38 quickest of 64 cases that were repeated whole, r²SCAN+rVV10's values differed by a median 0.013 eV (1%). But three of those searches ended with another path or site, and had values up to fourfold, or 1.5 eV, apart. RPBE has no dispersion term, so can put a state that dispersion binds, as it does a large adsorbed molecule, far too high. The methods' agreement is therefore also counted without it."], "members": [{"member": "NH₂", "note": "Its own record lists a doubt. Its radical was aimed by rule, with no wider search. It takes a hydrogen bond from an OH at the path's start and at its top saddle.", "r²SCAN+rVV10": 0.35, "HSE06-D3(BJ)": 0.34, "rev-vdW-DF2": 0.32, "RPBE": 0.17}, {"member": "OH", "note": "No saddle was found. Its radical was aimed by rule, with no wider search.", "r²SCAN+rVV10": 0.21, "HSE06-D3(BJ)": 0.17, "rev-vdW-DF2": 0.17, "RPBE": 0.01}], "agreement": {"margin": 0.03, "all methods but RPBE": {"on_each_member's_sign": {"agree": 2, "disagree": 0}, "on_each_pair's_order": {"agree": 1, "disagree": 0}}, "all methods": {"on_each_member's_sign": {"agree": 1, "disagree": 0, "too_close_to_tell": 1}, "on_each_pair's_order": {"agree": 1, "disagree": 0}}, "HSE06-D3(BJ) against r²SCAN+rVV10": {"on_each_member's_sign": {"agree": 2, "disagree": 0}, "on_each_pair's_order": {"agree": 1, "disagree": 0}, "mean_difference": -0.025, "mean_absolute_difference_as_percent_of_the_mean_size": 8.9, "mean_absolute_difference_in_changes_between_members_as_percent_of_their_mean_size": 21.4}, "rev-vdW-DF2 against r²SCAN+rVV10": {"on_each_member's_sign": {"agree": 2, "disagree": 0}, "on_each_pair's_order": {"agree": 1, "disagree": 0}, "mean_difference": -0.035, "mean_absolute_difference_as_percent_of_the_mean_size": 12.5, "mean_absolute_difference_in_changes_between_members_as_percent_of_their_mean_size": 7.1}, "RPBE against r²SCAN+rVV10": {"on_each_member's_sign": {"agree": 1, "disagree": 0, "too_close_to_tell": 1}, "on_each_pair's_order": {"agree": 1, "disagree": 0}, "mean_difference": -0.19, "mean_absolute_difference_as_percent_of_the_mean_size": 67.9, "mean_absolute_difference_in_changes_between_members_as_percent_of_their_mean_size": 14.3}}}, {"quantity": "the reaction energy, in eV", "methods_and_checks": ["Plane-wave PAW DFT on slabs in VASP 6.6.1, with no zero-point terms. A learned potential proposed the structures, r²SCAN+rVV10 converged them, and any other method is a single point on those. This sort of step hasn't been checked against measurements. Where 17 of our saddles' energies from the gas were set against experiments, mostly for small molecules on silicon and metals, r²SCAN+rVV10 was off by 0.38 eV on average (70% of their mean size), and too low in 16. On the same structures the error was 0.30 eV (55%) in rev-vdW-DF2, 0.28 eV (51%) in RPBE. These checks, and any counts of repeated searches, are from calculations in our DFT code, another code. On our DFT code's structures for 81 cases, VASP's barriers and energies differed from that code's by a mean 0.016 eV in r²SCAN+rVV10 (1.4% of their mean size), by 0.009 eV or less in HSE06-D3(BJ) and RPBE (under 1%), and by 0.031 eV in rev-vdW-DF2 (3%). In the 38 quickest of 64 cases that were repeated whole, r²SCAN+rVV10's values differed by a median 0.013 eV (1%). But three of those searches ended with another path or site, and had values up to fourfold, or 1.5 eV, apart. RPBE has no dispersion term, so can put a state that dispersion binds, as it does a large adsorbed molecule, far too high. The methods' agreement is therefore also counted without it."], "members": [{"member": "NH₂", "note": "Its own record lists a doubt. Its radical was aimed by rule, with no wider search. It takes a hydrogen bond from an OH at the path's start and at its top saddle.", "r²SCAN+rVV10": -0.43, "HSE06-D3(BJ)": -0.43, "rev-vdW-DF2": -0.48, "RPBE": -0.48}, {"member": "OH", "note": "Its radical was aimed by rule, with no wider search.", "r²SCAN+rVV10": -0.89, "HSE06-D3(BJ)": -0.84, "rev-vdW-DF2": -0.97, "RPBE": -0.91}], "agreement": {"margin": 0.03, "all methods but RPBE": {"on_each_member's_sign": {"agree": 2, "disagree": 0}, "on_each_pair's_order": {"agree": 1, "disagree": 0}}, "all methods": {"on_each_member's_sign": {"agree": 2, "disagree": 0}, "on_each_pair's_order": {"agree": 1, "disagree": 0}}, "HSE06-D3(BJ) against r²SCAN+rVV10": {"on_each_member's_sign": {"agree": 2, "disagree": 0}, "on_each_pair's_order": {"agree": 1, "disagree": 0}, "mean_difference": 0.025, "mean_absolute_difference_as_percent_of_the_mean_size": 3.8, "mean_absolute_difference_in_changes_between_members_as_percent_of_their_mean_size": 10.9}, "rev-vdW-DF2 against r²SCAN+rVV10": {"on_each_member's_sign": {"agree": 2, "disagree": 0}, "on_each_pair's_order": {"agree": 1, "disagree": 0}, "mean_difference": -0.065, "mean_absolute_difference_as_percent_of_the_mean_size": 9.8, "mean_absolute_difference_in_changes_between_members_as_percent_of_their_mean_size": 6.5}, "RPBE against r²SCAN+rVV10": {"on_each_member's_sign": {"agree": 2, "disagree": 0}, "on_each_pair's_order": {"agree": 1, "disagree": 0}, "mean_difference": -0.035, "mean_absolute_difference_as_percent_of_the_mean_size": 5.3, "mean_absolute_difference_in_changes_between_members_as_percent_of_their_mean_size": 6.5}}}]}